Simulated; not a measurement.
{"formula": "ScTiP", "space_group": "Pnma", "property": "magnetic ground state among collinear orders", "method": {"name": "r²SCAN", "program": "dft", "known_error": "On metals with no moment on V to Ni or in an f shell in our tests, it told rightly whether a magnet has a net moment or is an antiferromagnet in 4 of 7, gave moments to 7 of 18 that have no magnetic order, and made weak magnets' moments several times too large. Its competing phases and elements may have used any of our builds. Put on one zero, their energies agreed within 0.13 meV per atom in nine of ten, but about one magnetic run in fifty ended in another state."}, "notes": ["The moments are spins alone, and a site's is that within a sphere whose radius is about 0.4 of its atom's shortest bond.", "r²SCAN can give a metal moments that are too large, or that the real one lacks, and can choose the wrong order."], "caution": "Some of these results are doubtful; see the notes after them.", "structure": {"cell": {"a": 6.789, "b": 3.655, "c": 8.06}, "sites": [["Sc", "4c", 0.0427, 0.25, 0.1646], ["Ti", "4c", 0.1284, 0.25, 0.5559], ["P", "4c", 0.2544, 0.25, 0.8602]], "relaxed_in": "r²SCAN", "starting_structure": "a calculated one from the Open Quantum Materials Database"}, "values": {"magnetic_order": "antiferromagnetic", "kind_of_order_is_decided_in_this_method": true, "net_moment_μB_per_formula_unit": 0.0, "site_moments_μB": {"Sc": [0.09, -0.09], "Ti": [0.67, -0.67]}, "list_of_orders": [{"order": "the ground state's order (spins opposed in none of the Ti–Ti pairs at 2.68 Å, half at 4.62 Å and half at 6.00 Å)", "energy_meV_per_magnetic_atom": -5.5}, {"order": "parallel spins", "energy_meV_per_magnetic_atom": 0}, {"order": "spins opposed in none of the Ti–Ti pairs at 2.68 Å, all at 4.62 Å and all at 6.00 Å", "energy_meV_per_magnetic_atom": 0.6}, {"order": "spins opposed in 1/4 of the Ti–Ti pairs at 2.68 Å, half at 4.62 Å and half at 6.00 Å", "energy_meV_per_magnetic_atom": 2.2}, {"order": "spins opposed in all of the Ti–Ti pairs at 2.68 Å, none at 4.62 Å and none at 6.00 Å (0.4 μB on Ti)", "energy_meV_per_magnetic_atom": 47}]}, "ground_state": {"method": "r²SCAN", "program": "dft", "energy_above_hull_meV_per_atom": 24}, "notes_on_the_results": {"notes": ["By their coarse meshes of k-points, the list's energies can be several meV off.", "The crystal lies 24 meV per atom above another structure of this formula, one from Alexandria in space group P4/nmm.", "Spins are parallel out to 3.65 Å, and opposed in half of the Ti–Ti pairs at 4.62 Å and in half at 4.72 Å.", "This is the lowest state found from 14 collinear starts. The list's distances and energies, per Ti, are from rougher runs with fewer k-points, on the structure relaxed from parallel spins. With the two compared states relaxed and with the full k-points, this state lies 7.4 meV per Ti below parallel spins. The list leaves out further states, from +8.3 up."]}}